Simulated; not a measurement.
{"formula": "Rb2K2RhO4", "space_group": "C2/m", "property": "relaxed structure and formation energy", "method": {"name": "r²SCAN", "program": "dft", "known_error": "On oxides and halides in our tests, it missed measured formation enthalpies by 0.07 eV per atom and volumes by 1% on average. Its competing phases and elements may have used any of our builds. Put on one zero, their energies agreed within 0.13 meV per atom in nine of ten, but about one magnetic run in fifty ended in another state."}, "notes": ["A learned potential took the relaxation's first steps, and DFT finished it. No distortion of lower symmetry was looked for, except any that an order of spins or orbitals brings, so the crystal may be unstable against one.", "The hull is built from a list of measured and predicted phases of these elements, in the same method. Most of those were relaxed by a learned potential and then loosely by DFT, which in a few left the potential's cell as it was.", "In our tests the cohesive energies of 22 transition metals missed by 0.4 eV per atom on average, and a compound carries its elements' errors in proportion.", "The formation energy is relative to bcc Rb, bcc K, fcc Rh and O₂ molecules.", "Our list of phases has no other structure of this formula, so none was compared.", "Its gap is called direct or indirect in the zone of the magnetic cell, which is twice as large as the crystal's primitive cell and folds its bands.", "The calculation leaves out spin–orbit coupling, which is strong on Rh, and can change or remove the moments, and with them the order and any gap.", "r²SCAN can choose the wrong magnetic order, or give one to a crystal that really has none."], "caution": "Some of these results are doubtful; see the notes after them.", "structure": {"cell": {"a": 9.072, "b": 6.382, "c": 6.383, "beta": 103.23}, "sites": [["Rb", "4i", 0.1898, 0, 0.5879], ["K", "4i", 0.3726, 0, 0.1241], ["Rh", "2a", 0, 0, 0], ["O", "8j", 0.1008, 0.2114, 0.1928]], "relaxed_in": "r²SCAN", "before_relaxation": {"source": "a calculated one, made by putting other elements into a structure from the Materials Project or the Crystallography Open Database and relaxing it with the learned potential PET-OMat", "space_group": "C2/m", "cell": {"a": 9.313, "b": 6.439, "c": 6.482, "beta": 104.06}, "sites": [["Rb", "4i", 0.1903, 0, 0.5851], ["K", "4i", 0.3724, 0, 0.123], ["Rh", "2a", 0, 0, 0], ["O", "8j", 0.1007, 0.2115, 0.1931]]}}, "values": {"formation_energy_eV_per_atom": -1.3, "energy_above_hull_meV_per_atom": 0, "cohesive_energy_eV_per_atom": 3.52, "band_gap_eV": 1.21, "gap_is_direct": false, "least_direct_gap_eV": 1.27, "density_g_per_cm3": 3.84, "volume_Å3_per_atom": 19.99, "magnetic_order": "antiferromagnetic", "kind_of_order_is_decided_in_this_method": true, "net_moment_μB_per_formula_unit": 0.0, "dimensions_of_bonding": 3, "is_polar": false, "nearest_neighbours_Å": {"Rh–O": 1.91, "K–O": 2.73, "Rb–O": 2.78}, "neighbours": {"Rb": "6 O (2 at 2.78, 2 at 2.81 and 2 at 3.52 Å), 1 Rb at 3.37 Å, 1 K at 3.45 Å and 1 Rh at 3.46 Å", "K": "6 O (2 at 2.73, 2 at 2.79 and 2 at 2.93 Å)", "Rh": "4 O at 1.91 Å [RhO₄ square]", "O": "1 Rh at 1.91 Å, 3 K (1 at 2.73, 1 at 2.79 and 1 at 2.93 Å) and 3 Rb (1 at 2.78, 1 at 2.81 and 1 at 3.52 Å)"}, "shortest_distances_of_other_pairs_Å": {"K–K": 3.09, "K–Rh": 3.29}, "lowest_mixture_of_other_formulas": [{"formula": "K4RhO4", "space_group": "C2/m", "share_of_atoms": 0.5, "formation_energy_eV_per_atom": -1.33, "structure_is_by_analogy": true}, {"formula": "Rb4RhO4", "space_group": "I4/m", "share_of_atoms": 0.5, "formation_energy_eV_per_atom": -1.27, "structure_is_from": "Alexandria"}], "energy_above_that_mixture_meV_per_atom": 0}, "notes_on_the_results": {"notes": ["Without a U, the gap in r²SCAN of a compound with moments on an open d shell can be several times too narrow."]}, "run_times": {"relaxation_and_ground_state": ["r²SCAN single point, 10 runs: from 4 s (9 atoms, 36 k-points, light settings) to 16 s (9 atoms, 48 k-points, spin-polarised) on 4 vCPUs, summing to 89 s.", "r²SCAN single point, 4 runs (spin-polarised): from 4 s (18 atoms, 24 k-points, light settings) to 20 s (18 atoms, 120 k-points) on 16 vCPUs (AMD EPYC), summing to 39 s.", "r²SCAN relaxation (9 atoms, 48 k-points, spin-polarised, 5 steps): 6 s on 16 vCPUs (AMD EPYC).", "r²SCAN single point with band energies, 2 runs (18 atoms, 120 k-points, spin-polarised): 25 s (bands at 37 k-points) and 39 s (bands at 111 k-points) on 16 vCPUs (AMD EPYC).", "Together these used 35 vCPU-minutes."]}}